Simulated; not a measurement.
{"formula": "BaAg2In2", "space_group": "I4/mmm", "property": "orbital make-up of the electronic states", "method": {"name": "r²SCAN, with Löwdin's projections of the states", "program": "our DFT code", "known_error": "In our tests on 61 crystals, our DFT code and VASP agreed within 0.05 eV on a centre and 1 point on a share nine times in ten, but another choice of orbitals often changes a share by 10 to 60% of itself, and typically moves a centre by 0.1 eV, or by 0.3 for an early metal's d and 0.7 for a metal's p."}, "notes": ["Our DFT code projects the states on free atoms' orbitals, made orthogonal by Löwdin's method, and our own script averages over energy, so counts and shares are approximate.", "A shell's centre is the mean energy of the middle 80% of its filled states, over all its element's atoms, and its marks are the means around their 10% and 90% points. Its count includes its share of the bonds, so a formally empty shell has one too.", "Energies are from the Fermi level, and states are counted down to −12 eV, or −17 for Ba 5p, In 5s and In 5p. A shell may have gaps between its marks, so its centre is a mean and needn't be a level. Weight in a distant band can pull a mark far out, and the centre too.", "Densities of states are of both spins, and are converged to about 5%, except beside narrow peaks and in dips. Those at the Fermi level are averaged over about 0.1 eV, so beside a steep edge they take in its tail.", "The rest of the states lies in shells that aren't named, such as most elements' outer s, or in no orbital, as between the atoms. Most metals' empty p shells aren't projected on, so their neighbours' counts and shares take in part of that weight.", "The empty d shell of Ba is projected on for the shares, and not for the counts.", "The d shell of Ba is wide enough to take in part of the neighbours' states, so its weight at the Fermi level can be too high.", "These states are calculated without spin–orbit coupling, which would split Ba 5p and In 5p."], "caution": "The crystal's structure or ground state is in some doubt; see the notes after the results.", "structure": {"cell": {"a": 5.107, "c": 10.478}, "sites": [["Ba", "2a", 0, 0, 0], ["Ag", "4d", 0, 0.5, 0.25], ["In", "4e", 0, 0, 0.3636]], "relaxed_in": "r²SCAN", "starting_structure": "a calculated one from the Alexandria database"}, "values": {"filled_shells": {"Ba 5p": {"electrons_per_atom": 6.0, "centre_eV": -13.95, "lower_mark_eV": -14.0, "upper_mark_eV": -13.8}, "Ag 4d": {"electrons_per_atom": 9.8, "centre_eV": -4.97, "lower_mark_eV": -5.6, "upper_mark_eV": -4.5}, "In 5s": {"electrons_per_atom": 1.4, "centre_eV": -5.57, "lower_mark_eV": -7.3, "upper_mark_eV": -1.4}, "In 5p": {"electrons_per_atom": 2.6, "centre_eV": -2.16, "lower_mark_eV": -5.7, "upper_mark_eV": -0.3}}, "states_at_the_fermi_level_per_eV_per_atom": 0.44, "mean_states_per_eV_per_atom_in_ranges_from_the_fermi_level": {"−1.5 to 0 eV": 0.46, "−0.3 to 0 eV": 0.57, "0 to 0.3 eV": 0.41, "0 to 1.5 eV": 0.44}, "shares_at_the_fermi_level_percent": {"In 5p": 53, "Ba 5d": 27, "In 5s": 5, "Ag 4d": 4, "the rest": 10}, "states_at_the_fermi_level_per_eV_per_atom_of_its_element": {"Ba 5d": 0.6, "Ag 4d": 0.047, "In 5s": 0.059, "In 5p": 0.58}}, "ground_state": {"method": "r²SCAN", "program": "our DFT code", "energy_above_hull_meV_per_atom": 36, "magnetic_order": "none"}, "notes_on_the_results": {"notes": ["Within 1.5 eV of the Fermi level the density of states, per eV and atom and averaged over about 0.1 eV, is highest (0.60) at −0.15 eV. Within 1.5 eV of the Fermi level it is lowest (0.30) at the lower end of that range.", "The remaining notes are on the crystal's structure and ground state.", "Another structure of this formula, one built by analogy with a form of BaAu₂In₂, in space group Pnma, lies 6 meV per atom below the crystal."]}, "run_times": {"this_property": ["Our DFT code, r²SCAN single point with density of states, 2 runs (5 atoms, 8×8×8 k-mesh, 14×14×14 k-mesh for the density of states): 49 to 53 s each on 4 vCPUs (Intel Xeon).", "Of these, the runs added for the analysis of the shells (methods run: r²SCAN) used 3.3 vCPU-minutes.", "Of these, the runs added for the analysis of the Fermi level (methods run: r²SCAN) used 3.5 vCPU-minutes.", "A calculation may also rest on runs that weren't added for it."]}}